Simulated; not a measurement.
{"formula": "Ba2V2O7", "space_group": "P-1", "property": "pair of antisites", "of": {"defect": "Ba and V on each other's sites", "charge": 0}, "method": {"name": "r²SCAN supercell, relaxed in a fixed cell", "program": "dft", "known_error": "It wasn't checked against measurement; in our tests larger cells changed it by up to 0.52 eV, and may change it by more where the two atoms aren't neighbours or leave their sites."}, "notes": ["Only the neutral defect was calculated, though in a crystal with a gap a charged one may cost less.", "An element's sites are numbered in the order in which the structure lists them.", "The remaining notes are on the crystal's structure and ground state.", "A crystal with this formula and space group has been made, but this one began from another, predicted structure, and needn't have the same arrangement of atoms.", "In our tests on thirteen oxides of pentavalent V, the gap in r²SCAN was from 13% narrower than the measured one to 30% wider, and more often wider."], "caution": "The crystal's structure or ground state is in some doubt; see the notes after the results.", "structure": {"cell": {"a": 7.105, "b": 7.378, "c": 7.632, "alpha": 89.06, "beta": 63.13, "gamma": 84.05}, "sites": [["Ba", "2i", 0.1986, 0.4334, 0.2257], ["Ba", "2i", 0.2591, 0.8558, 0.8059], ["V", "2i", 0.2126, 0.947, 0.3433], ["V", "2i", 0.3324, 0.339, 0.7347], ["O", "2i", 0.0357, 0.8978, 0.6071], ["O", "2i", 0.1516, 0.2315, 0.9286], ["O", "2i", 0.2174, 0.4335, 0.5983], ["O", "2i", 0.2221, 0.7986, 0.1799], ["O", "2i", 0.3699, 0.1104, 0.2334], ["O", "2i", 0.3984, 0.5082, 0.8406], ["O", "2i", 0.4453, 0.8187, 0.4017]], "relaxed_in": "r²SCAN", "starting_structure": "a guess, made by putting other elements into another crystal's structure, and relaxing or resizing it with learned potentials"}, "values": {"energy_to_exchange_two_nearby_atoms_eV": null}, "ground_state": {"method": "r²SCAN", "program": "dft", "energy_above_hull_meV_per_atom": 48, "magnetic_order": "none"}, "notes_on_the_results": {"notes": ["Its energy isn't settled. Of the 14 atoms over 5.1 Å away, it moves 3 by more than the 0.5 Å that is allowed. The largest such move is O's 1.16 Å, so the supercell may be too small for it, or the crystal unstable. In a supercell of 66 atoms that repeats every 10.3 Å, the calculation gave 3.49 eV for the exchange of Ba1–V2 (3.49 Å). A lone swap's energy in this crystal may be very different, so nothing here counts as a value. A learned potential (PET-OMat) finds the crystal itself ready to distort, which may be its own error, so DFT started from the undistorted crystal. Other minima weren't looked for, and one may be lower.", "The remaining notes are on the crystal's structure and ground state.", "The crystal lies 48 meV per atom above another structure of this formula, one from the Materials Project in space group P-1 too but with its atoms arranged differently."]}, "run_times": {"this_property": ["The learned potential PET-OMat, relaxations of a supercell with an antisite pair (66 atoms, 11 defect positions): 1.7 min on 16 vCPUs (AMD EPYC).", "r²SCAN relaxation in a fixed cell, 12 runs (66 atoms, 8 k-points): from 99 s (16 steps) to 4.7 min (26 steps) on 16 vCPUs (Intel Xeon), summing to 37 min.", "r²SCAN single point, 25 runs: from 11 s (22 atoms, 81 k-points) to 94 s (66 atoms, 8 k-points, spin-polarised) on 16 vCPUs, summing to 25 min.", "r²SCAN single point (22 atoms, 24 k-points): 23 s on 4 vCPUs (Intel Xeon).", "Together these used 17 vCPU-hours.", "Its runs, timed or not, include those on the perfect crystal."]}}